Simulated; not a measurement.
{"formula": "CaBi(BF4)F6", "space_group": "P2_1/c", "property": "band gap", "method": {"name": "HSE06, without phonons or spin–orbit coupling, but for the values that name the coupling", "program": "dft"}, "notes": ["The change that spin–orbit coupling makes to the gap is from HSE06 made self-consistent with it."], "structure": {"cell": {"a": 8.467, "b": 9.575, "c": 8.942, "beta": 92.82}, "sites": [["Ca", "4e", 0.1785, 0.0243, 0.2815], ["Bi", "4e", 0.3318, 0.0616, 0.7364], ["B", "4e", 0.0582, 0.7327, 0.5024], ["F", "4e", 0.0171, 0.1514, 0.1097], ["F", "4e", 0.0565, 0.1954, 0.4195], ["F", "4e", 0.0931, 0.0558, 0.7067], ["F", "4e", 0.1447, 0.6452, 0.6006], ["F", "4e", 0.1597, 0.6705, 0.9399], ["F", "4e", 0.3235, 0.2278, 0.2312], ["F", "4e", 0.3201, 0.0732, 0.9568], ["F", "4e", 0.3393, 0.068, 0.5113], ["F", "4e", 0.3381, 0.6438, 0.2382], ["F", "4e", 0.4295, 0.5686, 0.7497]], "relaxed_in": "r²SCAN", "starting_structure": "a guess, made by putting other elements into another crystal's structure, and relaxing or resizing it with learned potentials"}, "values": {"band_gap_eV": 5.11, "gap_type": "direct", "valence_top_at": "Γ", "conduction_bottom_at": "Γ", "least_direct_gap_eV": 5.11, "band_gap_with_spin_orbit_eV": 5.15, "least_direct_gap_with_spin_orbit_eV": 5.15}, "ground_state": {"method": "r²SCAN", "program": "dft", "energy_above_hull_meV_per_atom": 0, "band_gap_eV": 3.64, "band_gap_with_spin_orbit_eV": 3.67, "magnetic_order": "none"}, "notes_on_the_results": {"on_the_method": {"known_error": "In our tests on ten ionic halides to which it gave 4 to 6 eV, HSE06 was 1.1 to 2.6 eV narrower than the measured band gap."}}, "run_times": {"this_property": ["HSE06 single point with band energies (52 atoms, 8 k-points, bands at 4 k-points): 38 s on 32 vCPUs (AMD EPYC).", "HSE06 single point (52 atoms, 8 k-points): 29 s on 32 vCPUs (AMD EPYC).", "HSE06+SOC single point (52 atoms, 8 k-points): 2.5 min on 32 vCPUs (AMD EPYC).", "Together these used 1.9 vCPU-hours."]}}